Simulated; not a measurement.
{"formula": "Ba4SnF10", "space_group": "I4/m", "property": "effective masses", "method": {"name": "r²SCAN without spin–orbit coupling or phonons, as the bare bands' conductivity masses, averaged over each edge's carriers at 300 K", "program": "The DFT code and BoltzTraP2 26.3.1", "known_error": "We have no test on bands as narrow as its holes', whose masses depend strongly on the functional, and whose real carriers often hop as small polarons, while in our tests the electrons' masses of 12 semiconductors were 8% off HSE06's."}, "notes": ["A carrier's mass is the harmonic mean over directions.", "The distance to the next band is the least at one k-point, among the states within 0.1 eV of the edge.", "Spin–orbit coupling on its heavy atoms can change the masses markedly.", "Values are capped at 50 mₑ. A heavier mass is only rough, and the interpolation's noise can make it far too light.", "Coordinates of k are in the reciprocal axes of the conventional cell.", "The remaining notes are on the crystal's structure and ground state.", "The gap of a halide in r²SCAN is typically 25 to 35% too narrow, by our tests."], "structure": {"cell": {"a": 9.671, "c": 6.123}, "sites": [["Ba", "8h", 0.2023, 0.3993, 0], ["Sn", "2a", 0, 0, 0], ["F", "4d", 0, 0.5, 0.25], ["F", "16i", 0.097, 0.1936, 0.2411]], "relaxed_in": "r²SCAN", "starting_structure": "a calculated one from the Alexandria database"}, "values": {"electron_mass_mₑ": 1.3, "electron_masses_by_direction_mₑ": {"in the ab plane": 1.4, "along c": 1.2}, "electron_density_of_states_mass_mₑ": 2.1, "effective_density_of_conduction_states_at_300_K_per_cm3": 7.5e+19, "conduction_bottom_at": "zone-boundary point k = (0.5, 0.5, 0)", "distance_to_the_next_conduction_band_eV": 0.27, "hole_mass_mₑ": 7.1, "hole_masses_by_direction_mₑ": {"in the ab plane": "over 50", "along c": 2.5}, "hole_density_of_states_mass_mₑ": 13, "effective_density_of_valence_states_at_300_K_per_cm3": 1.2e+21, "valence_top_at": "zone-boundary point k = (0.5, 0.5, 0.5)", "distance_to_the_next_valence_band_eV": 2.09}, "ground_state": {"method": "r²SCAN", "program": "dft", "energy_above_hull_meV_per_atom": 53, "magnetic_order": "none"}, "notes_on_the_results": {"notes": ["Holes, whose edge lies at the zone-boundary point k = (0.5, 0.5, 0.5): 78 mₑ in the ab plane and 2.53 along c, with a harmonic mean of 7.12. Their density-of-states mass, with all bands and valleys, is 12.9 mₑ. At the edge's own wavevector, the next band lies 2.20 eV lower. Among the states within 0.1 eV of the edge, that vertical distance falls to about 2.09 eV."]}, "run_times": {"this_property": ["r²SCAN single point with band energies (15 atoms, 32 k-points, bands at 31 k-points): 15 s on 4 vCPUs (AMD EPYC).", "r²SCAN single point with band energies, 4 runs (15 atoms, 32 k-points): from 12 s (bands at 210 k-points) to 21 s (bands at 320 k-points) on 16 vCPUs (AMD EPYC), summing to 66 s.", "BoltzTraP2, band interpolation and Boltzmann transport (15 atoms, 4 bands, 460 irreducible k-points): 5 s on 4 vCPUs (Intel Xeon).", "Together these used 19 vCPU-minutes."]}}